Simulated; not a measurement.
{"formula": "Pb3Se2S", "space_group": "Immm", "property": "refractive index and optical absorption", "method": {"name": "r²SCAN+rVV10 by independent particles, moved to HSE06's gap, without excitons, local fields, phonons or spin–orbit coupling", "program": "dft", "known_error": "In our test on PbTe, whose gap spin–orbit coupling nearly closes, this method falsely made it a solar cell of 28% efficiency."}, "notes": ["If p, d or f levels of Pb form a band edge, spin–orbit coupling mixes them, which can brighten a weak or forbidden transition, though not one that parity forbids.", "The onsets share the error of HSE06's gap. In our tests on 56 compounds of Tl, Pb or Bi, HSE06 without spin–orbit coupling missed the measured gap by 0.5 eV on average, and was usually too wide.", "Coordinates of k are in the reciprocal axes of the conventional cell.", "The remaining notes are on the crystal's structure and ground state.", "Without spin–orbit coupling, the gap in r²SCAN+rVV10 of a compound of Pb, Bi or Po can be far wider than the real one, as it is in PbTe and Bi₂Te₃.", "With spin–orbit coupling a gap in r²SCAN+rVV10 is usually too narrow, so it needn't be nearer the real one than the gap without."], "caution": "Some of these results are doubtful; see the notes after them.", "values": {"refractive_index_at_long_wavelengths": 3.97, "electronic_permittivity": 15.8, "refractive_index_at_589_nm": 5.03, "refractive_index_at_589_nm_by_polarisation": {"along a": 5.05, "along b": 5.06, "along c": 4.98}, "birefringence_at_long_wavelengths": 0.012, "birefringence_at_589_nm": 0.084, "abbe_number": null, "onset_of_direct_absorption_at_1_per_μm_eV": 0.93, "onset_above_band_gap_eV": 0.2, "onset_of_direct_absorption_at_10_per_μm_eV": 1.81, "direct_absorption_at_589_nm_per_μm": 20, "efficiency_of_an_ideal_solar_cell_0.5_μm_thick_by_direct_absorption_percent": 21.3}, "structure": {"cell": {"a": 4.293, "b": 6.08, "c": 12.887}, "sites": [["Pb", "2a", 0, 0, 0], ["Pb", "4i", 0, 0, 0.3395], ["Se", "4j", 0.5, 0, 0.1686], ["S", "2d", 0.5, 0, 0.5]], "relaxed_in": "r²SCAN+rVV10", "starting_structure": "a calculated one from the Alexandria database"}, "ground_state": {"method": "r²SCAN+rVV10", "program": "dft", "energy_above_hull_meV_per_atom": 6, "magnetic_order": "none"}, "notes_on_the_results": {"notes": ["Spin–orbit coupling takes much of HSE06's gap, so this spectrum, which lacks it, may be far from the real one.", "Every transition is moved up by 0.18 eV, which makes the least direct gap 0.74 eV, as in HSE06. That is also its band gap, to within 0.02 eV.", "The transition across r²SCAN+rVV10's least direct gap, at the zone-boundary point k = (0.5, 0.5, 0), is weak: its Kane energy 2|p|²/m is 0.84 eV, as a mean over polarisations (1.6 along a, 0.93 along b and 0.00 along c). The first transition at that point whose mean Kane energy is 1 eV or more lies 1.34 eV higher.", "The polarisations' onsets lie close together: their spread, from where one reaches 1 per μm to where all do, is 0.03 eV.", "Up to 8 eV, the mean ε₂, smoothed by 0.1 eV, has peaks of 40 at 3.2 eV and 3.7 at 7.6 eV.", "Light of 589 nm lies above the direct gap, so the index there is the real part of a complex one, which we haven't tested and which can change fast with the wavelength. The mean index rises by 0.5743 from 656 to 486 nm, for an Abbe number of 7.0, which doesn't count, since the crystal absorbs at or near those wavelengths.", "Sunlight (AM1.5G) offers 58.6 mA/cm² above the band gap of 0.73 eV, of which a film 500 nm thick on a mirror, with no reflection at its front, absorbs 51.0. With only the radiative loss of a perfect absorber with that gap, a film's efficiency would be 21.3%.", "Spin–orbit coupling, which is left out, narrows the least direct gap by 0.54 eV, and may move the onsets by as much. A solar cell's efficiency could be far from this one.", "Spin–orbit coupling may invert these bands, which would make this spectrum's edge false."]}, "run_times": {"this_property": ["HSE06 single point with band energies (6 atoms, 135 k-points, bands at 6 k-points): 33 s on 16 vCPUs (Intel Xeon).", "r²SCAN+rVV10 single point with independent-particle optics (6 atoms, 192 k-points, 96-point k-mesh for the optics, 71 bands, k·p interpolation between the k-points): 73 s on 4 vCPUs (Intel Xeon).", "r²SCAN+rVV10 single point with independent-particle optics (6 atoms, 192 k-points, 1 k-point for the optics, 10 empty bands): 34 s on 4 vCPUs (Intel Xeon).", "Together these used 16 vCPU-minutes."]}}